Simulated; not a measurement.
{"formula": "Cu", "space_group": "Fm-3m", "property": "the elastic constants, and the bulk, shear and Young's moduli", "method": {"name": "small strains, starting from the crystal as relaxed in revPBE", "program": "our DFT code", "run_in": "revPBE", "as_run": ["Our DFT code strained the relaxed crystal, in revPBE."], "in_general": "The cell is strained slightly along each independent direction, its atoms are relaxed, and the elastic constants are read from the stresses, in the ground state's own method and magnetic order. The moduli are Hill's means for a dense polycrystal at 0 K. They say how a perfect crystal gives at first, and nothing of when it yields or breaks. Our DFT code, VASP or ABINIT gives the forces and stresses, and our own scripts fit the constants to them. Outside our DFT code they also relax the atoms, and they correct VASP's stress for its cutoff."}, "notes": ["Our DFT code strained the relaxed crystal, in revPBE."], "structure": {"cell": {"a": 3.66}, "sites": [["Cu", "4a", 0, 0, 0]], "relaxed_in": "revPBE", "starting_structure": "a measured one from the Crystallography Open Database"}, "values": {"bulk_modulus_in_GPa": 129, "shear_modulus_in_GPa": 48, "Young's_modulus_in_GPa": 129}, "notes_on_the_results": {"notes": ["Elastic constants in GPa (atoms relaxed under strains of about 2%): C₁₁ = 163, C₁₂ = 112, C₄₄ = 74.4.", "A polycrystal, by Hill's mean: bulk modulus 129 GPa, shear modulus 48.3 GPa, Young's modulus 129 GPa, Poisson's ratio 0.33."]}, "run_times": {"this_calculation": ["Our DFT code, revPBE relaxation in a fixed cell for the elastic constants, 2 runs (1 atom, 31×31×31 k-mesh, 1 step): 7 to 8 s each on 4 vCPUs (AMD EPYC)."]}}